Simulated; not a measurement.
{"formula": "TiZnIn2", "space_group": "P4/mmm", "property": "relaxed structure and formation energy", "method": {"name": "r²SCAN", "program": "dft", "known_error": "On alloys and other crystals with few anions or none in our tests, it missed measured formation enthalpies by 0.05 eV per atom and volumes by 1.5% on average. Its competing phases and elements may have used any of our builds. Put on one zero, their energies agreed within 0.13 meV per atom in nine of ten, but about one magnetic run in fifty ended in another state."}, "notes": ["A learned potential took the relaxation's first steps, and DFT finished it. No distortion of lower symmetry was looked for, except any that an order of spins or orbitals brings, so the crystal may be unstable against one.", "The hull is built from a list of measured and predicted phases of these elements, in the same method. Most of those were relaxed by a learned potential and then loosely by DFT, which in a few left the potential's cell as it was.", "In our tests the cohesive energies of 22 transition metals missed by 0.4 eV per atom on average, and a compound carries its elements' errors in proportion.", "The states at the Fermi level are averaged over about 0.1 eV.", "The formation energy is relative to ω-Ti (lower in r²SCAN than its usual form), hcp Zn and tetragonal In.", "Our list of phases has no other structure of this formula, so none was compared."], "structure": {"cell": {"a": 4.241, "c": 4.123}, "sites": [["Ti", "1a", 0, 0, 0], ["Zn", "1c", 0.5, 0.5, 0], ["In", "2e", 0, 0.5, 0.5]], "relaxed_in": "r²SCAN", "before_relaxation": {"source": "a calculated one from the Alexandria database", "space_group": "P4/mmm", "cell": {"a": 4.282, "c": 4.145}, "sites": [["Ti", "1a", 0, 0, 0], ["Zn", "1c", 0.5, 0.5, 0], ["In", "2e", 0, 0.5, 0.5]]}}, "values": {"formation_energy_eV_per_atom": -0.173, "energy_above_hull_meV_per_atom": 51, "cohesive_energy_eV_per_atom": 2.91, "band_gap_eV": 0.0, "states_at_fermi_level_per_eV_per_atom": 0.32, "unenhanced_sommerfeld_coefficient_mJ_per_K2_per_mol_of_atoms": 0.76, "density_g_per_cm3": 7.68, "volume_Å3_per_atom": 18.54, "magnetic_order": "none", "dimensions_of_bonding": 3, "is_polar": false, "nearest_neighbours_Å": {"Ti–In": 2.96, "Zn–In": 2.96}, "neighbours": {"Ti": "8 In at 2.96 Å and 4 Zn at 3.00 Å [cuboctahedron]", "Zn": "8 In at 2.96 Å and 4 Ti at 3.00 Å [cuboctahedron]", "In": "4 Ti at 2.96 Å, 4 Zn at 2.96 Å and 4 In at 3.00 Å [cuboctahedron]"}, "lowest_mixture_of_other_formulas": [{"formula": "Ti2In5", "space_group": "P4/mbm", "share_of_atoms": 0.627, "formation_energy_eV_per_atom": -0.251, "structure_is_from": "the Materials Project"}, {"formula": "TiZn2In", "space_group": "P4/mmm", "share_of_atoms": 0.209, "formation_energy_eV_per_atom": -0.226, "structure_is_from": "OQMD"}, {"formula": "Ti5Zn39", "space_group": "C2/m", "share_of_atoms": 0.164, "formation_energy_eV_per_atom": -0.119, "structure_is_by_analogy": true}], "energy_above_that_mixture_meV_per_atom": 51}, "notes_on_the_results": {"notes": ["The relaxed crystal is itself among the listed phases, one built by analogy with a form of TiZnAl₂.", "No lower state came from starting with parallel or opposed spins. The first, coarse run had moments, which died in the relaxation."]}, "run_times": {"relaxation_and_ground_state": ["The learned potential PET-MAD, first guess at the structure, which DFT may not use (4 atoms): 9 s on 4 vCPUs (Intel Xeon).", "r²SCAN single point, 10 runs: from 6 s (4 atoms, 432 k-points, spin-polarised, light settings) to 16 s (8 atoms, 216 k-points, spin-polarised, light settings) on 4 vCPUs, summing to 1.7 min.", "r²SCAN relaxation, 2 runs (4 atoms, 490 k-points, spin-polarised, 5 steps): 19 to 20 s each on 4 vCPUs (Intel Xeon).", "r²SCAN relaxation (4 atoms, 2,662 k-points, 4 steps): 8 s on 16 vCPUs (Intel Xeon).", "r²SCAN single point with band energies (4 atoms, 588 k-points, bands at 270 k-points): 10 s on 4 vCPUs (Intel Xeon).", "Together these used 13 vCPU-minutes."]}}